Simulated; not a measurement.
{"formula": "SbSeI", "space_group": "Pnma", "property": "the gap in a hybrid whose exact exchange follows the crystal's screening at every distance", "method": {"name": "a range-separated dielectric-dependent hybrid, starting from the crystal as relaxed in r²SCAN+rVV10", "program": "dft", "run_in": "DD-RSH-CAM with spin–orbit coupling", "in_general": "DD-RSH-CAM (Chen et al., 2018, Phys. Rev. Materials 2, 073803) has full exact exchange at short range, and at long range a share 1/ε∞, by r²SCAN. Elements beyond Ni bring spin–orbit coupling, except beside some lanthanides. Zero-point motion is omitted. On 37 semiconductors without O or Cu, at measured cells, its mean error was 0.16 eV, and plain HSE06's 0.22. Many oxides' gaps are 0.5 to 1 eV too wide. The DFT code gives the permittivity, the screening and the levels. Our own scripts fit the range, and find the band edges, taking levels between the k-mesh's points from a like hybrid of shorter range."}, "caution": "Some of these results are doubtful; see the notes after them.", "structure": {"cell": {"a": 8.835, "b": 4.141, "c": 10.497}, "sites": [["Sb", "4c", 0.1154, 0.25, 0.1293], ["Se", "4c", 0.3357, 0.25, 0.4537], ["I", "4c", 0.015, 0.25, 0.6741]], "relaxed_in": "r²SCAN+rVV10", "starting_structure": "a measured one from the Crystallography Open Database"}, "values": {"band_gap_by_DD-RSH-CAM_in_eV": 1.93, "excess_of_the_least_direct_gap_over_the_band_gap_by_DD-RSH-CAM_in_eV": 0.03, "electronic_permittivity_by_r²SCAN": 9.79, "inverse_range_of_the_screening_in_Å⁻¹": 1.18}, "notes_on_the_results": {"notes": ["The DFT code calculated the crystal as relaxed in r²SCAN+rVV10, with no atom moved, and made its orbitals self-consistent in the dielectric-dependent hybrid DD-RSH-CAM. Here its share of exact exchange falls from 100% at short range to 10.2% at long range, and the rest is PBE's. The share is half way down when two electrons are 0.40 Å apart.", "The share at long range is the inverse of the electronic permittivity, which by perturbation theory in r²SCAN is 9.79, the mean of the principal values 7.12, 9.38 and 12.86. One share is a rough description of screening that differs so much by direction.", "The inverse range, μ = 1.18 Å⁻¹, is fitted to the screening, as calculated at 1596 wavevectors in the random-phase approximation on r²SCAN's bands.", "Band gap in DD-RSH-CAM, with spin–orbit coupling: 1.93 eV, indirect, from a point near k = (0, 0, 0.43) to a point near k = (0.33, 0, 0.41). At their nearest, the two edges' k-points lie 0.24 Å⁻¹ apart. The least direct gap is 1.96 eV, at a point near k = (0.27, 0, 0.36). Without the coupling the band gap is 2.08 eV. The change that the coupling makes was found on a coarser k-mesh. Here k is in the reciprocal axes of the conventional cell."]}, "run_times": {"this_calculation": ["r²SCAN DFPT permittivity and Born charges with their ground state (12 atoms, 40 k-points, 1,152-point k-mesh for the field's response in a reduced basis): 4.6 min on 16 vCPUs (AMD EPYC).", "RPA@r²SCAN dielectric matrix at one q-point with its ground state (12 atoms, 2 k-points, 1,602 empty bands, 150 eV screening cutoff): 68 s on 16 vCPUs (Intel Xeon).", "DD-RSH-CAM single point, 2 runs (12 atoms): 28 s (8 k-points) and 2.3 min (32 k-points) on 16 vCPUs.", "DD-RSH-CAM's screened stand-in single point with band energies, 2 runs (12 atoms): 2.1 min (8 k-points, bands at 10 k-points) and 2.9 min (32 k-points, bands at 7 k-points) on 16 vCPUs (AMD EPYC).", "r²SCAN+SOC single point with band energies (12 atoms, 16 k-points, with a search for the band edges over many further k-points): 12 min on 16 vCPUs (AMD EPYC).", "DD-RSH-CAM+SOC single point (12 atoms, 8 k-points): 4.1 min on 16 vCPUs (AMD EPYC).", "DD-RSH-CAM's screened stand-in+SOC single point with band energies (12 atoms, 8 k-points, bands at 4 k-points): 4.8 min on 32 vCPUs (Intel Xeon).", "Together these used 11 vCPU-hours."]}}